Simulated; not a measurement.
{"formula": "C16H13BrN4O4S", "space_group": "P-1", "property": "band gap", "method": {"name": "HSE06, without phonons or spin–orbit coupling, but for the values that name the coupling", "program": "dft", "known_error": ""}, "notes": ["Coordinates of k are in the reciprocal axes of the conventional cell."], "values": {"band_gap_eV": 2.39, "gap_type": "indirect", "valence_top_at": "Γ", "conduction_bottom_at": "zone-boundary point k = (0.5, 0, 0)", "least_direct_gap_eV": 2.44, "least_direct_gap_at": "Γ", "band_gap_with_spin_orbit_eV": 2.39}, "structure": {"cell": {"a": 7.945, "b": 8.944, "c": 12.615, "alpha": 87, "beta": 71.46, "gamma": 74.21}, "sites": [["C", "2i", 0.0793, 0.4817, 0.2573], ["C", "2i", 0.1102, 0.4569, 0.1439], ["C", "2i", 0.1146, 0.6073, 0.296], ["C", "2i", 0.1745, 0.563, 0.0689], ["C", "2i", 0.1792, 0.7159, 0.2211], ["C", "2i", 0.2077, 0.6938, 0.1056], ["C", "2i", 0.2201, 0.8456, 0.264], ["C", "2i", 0.2349, 0.9741, 0.5061], ["C", "2i", 0.2612, 0.0763, 0.6734], ["C", "2i", 0.2796, 0.0904, 0.5595], ["C", "2i", 0.3013, 0.1831, 0.7302], ["C", "2i", 0.2941, 0.961, 0.1847], ["C", "2i", 0.342, 0.2134, 0.5016], ["C", "2i", 0.3644, 0.3027, 0.6704], ["C", "2i", 0.3559, 0.7541, 0.9084], ["C", "2i", 0.3854, 0.3195, 0.5569], ["H", "2i", 0.0846, 0.3566, 0.1138], ["H", "2i", 0.0935, 0.6248, 0.3839], ["H", "2i", 0.2004, 0.5427, 0.9807], ["H", "2i", 0.1933, 0.8801, 0.5574], ["H", "2i", 0.2109, 0.9825, 0.7184], ["H", "2i", 0.2543, 0.0743, 0.2273], ["H", "2i", 0.282, 0.1754, 0.8189], ["H", "2i", 0.2542, 0.7421, 0.8706], ["H", "2i", 0.3576, 0.2238, 0.4133], ["H", "2i", 0.4181, 0.8443, 0.8662], ["H", "2i", 0.4348, 0.4136, 0.5128], ["H", "2i", 0.4441, 0.9216, 0.1486], ["H", "2i", 0.4621, 0.6444, 0.8991], ["O", "2i", 0.0094, 0.039, 0.1154], ["O", "2i", 0.3038, 0.0683, 0.9846], ["O", "2i", 0.3969, 0.393, 0.8284], ["O", "2i", 0.4667, 0.5195, 0.6767], ["N", "2i", 0.1973, 0.8545, 0.3703], ["N", "2i", 0.245, 0.9775, 0.4022], ["N", "2i", 0.2731, 0.7985, 0.0274], ["N", "2i", 0.4122, 0.4128, 0.7288], ["S", "2i", 0.207, 0.983, 0.0712], ["Br", "2i", 0.0138, 0.6601, 0.6379]], "relaxed_in": "r²SCAN+rVV10", "starting_structure": "a measured one from the Crystallography Open Database"}, "ground_state": {"method": "r²SCAN+rVV10", "program": "dft", "energy_above_hull_meV_per_atom": 392, "band_gap_eV": 1.68, "magnetic_order": "none"}, "notes_on_the_results": {"notes": ["Spin–orbit coupling doesn't change the gap in r²SCAN on this structure, and so is taken not to change HSE06's.", "The remaining notes are on the crystal's structure and ground state.", "Its volume ends 6% smaller than in the measured structure from which it began. The calculation leaves out thermal and zero-point expansion."]}, "run_times": {"this_property": ["HSE06 single point with band energies (78 atoms, 12 k-points, bands at 8 k-points): 39 s on 32 vCPUs (AMD EPYC).", "r²SCAN single point, 2 runs (78 atoms): 5 s (12 k-points) and 19 s (60 k-points) on 16 vCPUs (AMD EPYC).", "r²SCAN single point with band energies, 3 runs (78 atoms, 12 k-points): from 12 s (bands at 30 k-points) to 24 s (bands at 67 k-points) on 16 vCPUs (AMD EPYC), summing to 59 s.", "r²SCAN+SOC single point with band energies (78 atoms, 12 k-points, with a search for the band edges over many further k-points): 25 s on 16 vCPUs (AMD EPYC).", "Together these used 50 vCPU-minutes.", "Of these, the runs added for a study of the band edges with spin–orbit coupling (methods run: r²SCAN, r²SCAN+SOC) used 29 vCPU-minutes.", "A calculation may also rest on runs that weren't added for it."]}}